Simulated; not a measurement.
{"formula": "Sc6ZnBi2", "space_group": "P-62m", "property": "relaxed structure and formation energy", "method": {"name": "r²SCAN", "program": "our DFT code", "known_error": "On compounds other than oxides and halides in our tests, it missed measured formation enthalpies by 0.06 eV per atom and volumes by 1.6% on average. Its competing phases and elements may have used any of our builds. Put on one zero, their energies agreed within 0.13 meV per atom in nine of ten, but about one magnetic run in fifty ended in another state."}, "notes": ["A learned potential took the relaxation's first steps, and DFT finished it. No distortion of lower symmetry was looked for, except any that an order of spins or orbitals brings, so the crystal may be unstable against one.", "The values with spin–orbit coupling rest on a further run, with no atom moved and the spins started along c. All the others leave it out. In our tests on six compounds, our DFT code and VASP differed by 0.01 eV per atom on average in the coupling's effect on the formation energy.", "The hull is built from a list of measured and predicted phases of these elements, in the same method. Most of those were relaxed by a learned potential and then loosely by DFT, which in a few left the potential's cell as it was.", "In our tests the cohesive energies of 22 transition metals missed by 0.4 eV per atom on average, and a compound carries its elements' errors in proportion.", "Without spin–orbit coupling, which lowers free atoms of Tl, Pb, Bi and Po, the cohesive energy is too high.", "The states at the Fermi level are averaged over about 0.1 eV.", "A label such as Sc1 counts that element's sites, in the structure's order.", "The formation energy is relative to hcp Sc (ferromagnetic in r²SCAN, unlike the real metal; the moments lower that metal by about 40 meV per Sc atom), hcp Zn and rhombohedral Bi.", "Our list of phases has no other structure of this formula, so none was compared.", "r²SCAN can give a metal moments that are too large, or that the real one lacks, and can choose the wrong order."], "values": {"formation_energy_eV_per_atom": -0.526, "energy_above_hull_meV_per_atom": 13, "cohesive_energy_eV_per_atom": 3.88, "band_gap_eV": 0.0, "states_at_fermi_level_per_eV_per_atom": 0.49, "unenhanced_sommerfeld_coefficient_mJ_per_K2_per_mol_of_atoms": 1.15, "density_g_per_cm3": 5.84, "volume_Å3_per_atom": 23.78, "magnetic_order": "ferromagnetic", "kind_of_order_is_decided_in_this_method": true, "net_moment_μB_per_formula_unit": 6.08, "formation_energy_with_spin_orbit_eV_per_atom": -0.506, "band_gap_with_spin_orbit_eV": 0.0, "states_at_fermi_level_with_spin_orbit_per_eV_per_atom": 0.48, "dimensions_of_bonding": 3, "is_polar": false, "nearest_neighbours_Å": {"Sc–Zn": 2.76, "Sc–Bi": 3.02}, "neighbours": {"Sc1": "1 Zn at 3.08 Å, 4 Bi at 3.14 Å and 6 Sc (4 at 3.39 and 2 at 3.50 Å)", "Sc2": "2 Zn at 2.76 Å, 2 Bi at 3.02 Å and 8 Sc (2 at 3.15, 4 at 3.39 and 2 at 3.50 Å)", "Zn": "9 Sc (6 at 2.76 and 3 at 3.08 Å) [tricapped trigonal prism]", "Bi": "9 Sc (3 at 3.02 and 6 at 3.14 Å)"}, "lowest_mixture_of_other_formulas": [{"formula": "Sc2Bi", "space_group": "P4/nmm", "share_of_atoms": 0.667, "formation_energy_eV_per_atom": -0.66, "structure_is_by_analogy": true}, {"formula": "Sc2Zn", "space_group": "Pnma", "share_of_atoms": 0.333, "formation_energy_eV_per_atom": -0.295, "structure_is_from": "OQMD"}], "energy_above_that_mixture_meV_per_atom": 13}, "structure": {"cell": {"a": 7.714, "c": 4.153}, "sites": [["Sc", "3f", 0.3992, 0, 0], ["Sc", "3g", 0.7646, 0, 0.5], ["Zn", "1a", 0, 0, 0], ["Bi", "2d", "1/3", "2/3", 0.5]], "relaxed_in": "r²SCAN", "before_relaxation": {"source": "a calculated one from the Alexandria database", "space_group": "P-62m", "cell": {"a": 7.873, "c": 3.974}, "sites": [["Sc", "3f", 0.3907, 0, 0], ["Sc", "3g", 0.7556, 0, 0.5], ["Zn", "1a", 0, 0, 0], ["Bi", "2d", "1/3", "2/3", 0.5]]}}, "run_times": {"relaxation_and_ground_state": ["The learned potential PET-MAD, first guess at the structure, which DFT may not use (9 atoms): 10 s on 4 vCPUs (AMD EPYC).", "Our DFT code, r²SCAN single point, 10 runs (9 atoms): from 12 s (250 k-points, light settings) to 67 s (588 k-points, spin-polarised) on 4 vCPUs (AMD EPYC), summing to 7.3 min.", "Our DFT code, r²SCAN single point, 7 runs (18 atoms, spin-polarised): from 13 s (5×5×5 k-mesh, light settings) to 94 s (240 k-points) on 16 vCPUs (AMD EPYC), summing to 6.0 min.", "Our DFT code, r²SCAN relaxation, 3 runs (spin-polarised): from 27 s (9 atoms, 250 k-points, 7 steps) to 1.8 min (18 atoms, 135 k-points, 7 steps) on 16 vCPUs (AMD EPYC), summing to 3.4 min.", "Our DFT code, r²SCAN single point with band energies (9 atoms, 588 k-points, bands at 120 k-points, spin-polarised): 33 s on 16 vCPUs (AMD EPYC).", "Our DFT code, r²SCAN single point with density of states (9 atoms, 112 k-points, 896-point k-mesh for the density of states, spin-polarised): 20 s on 16 vCPUs (AMD EPYC).", "Our DFT code, r²SCAN+SOC single point with density of states (9 atoms, 112 k-points, 896-point k-mesh for the density of states): 38 s on 16 vCPUs (AMD EPYC).", "Together these used 3.4 vCPU-hours."]}}